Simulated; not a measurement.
{"formula": "P4ON6", "space_group": "Pc", "property": "band gap", "method": {"name": "HSE06, without phonons or spin–orbit coupling, but for the values that name the coupling", "program": "dft", "known_error": "In our tests on crystals other than halides to which it gave 4 to 6 eV, HSE06 missed 14 measured band gaps by 0.4 eV on average, nearly always too narrow, and 28 edges of absorption by as much, either way."}, "notes": ["HSE06's band edges were sought on its k-mesh, at points where the ground state's bands lie at or near their edges, and where its own levels pointed to a narrower gap. So a place that symmetry doesn't fix is usually taken from those bands, and is only rough.", "Coordinates of k are in the reciprocal axes of the conventional cell."], "caution": "The crystal's structure or ground state is in some doubt; see the notes after the results.", "values": {"band_gap_eV": 5.89, "gap_type": "indirect", "valence_top_at": "near k = (0.5, 0.07, 0)", "conduction_bottom_at": "near k = (0.33, 0.4, 0.33)", "least_direct_gap_eV": 6.04, "least_direct_gap_at": "near k = (0.62, 0.34, −0.29)", "band_gap_with_spin_orbit_eV": 5.89}, "structure": {"cell": {"a": 15.26, "b": 6.076, "c": 9.656, "beta": 107.78}, "sites": [["P", "2a", 0, 0.0374, 0], ["P", "2a", 0.0564, 0.2589, 0.3012], ["P", "2a", 0.1808, 0.2376, 0.178], ["P", "2a", 0.2388, 0.4491, 0.4811], ["P", "2a", 0.3276, 0.0538, 0.6676], ["P", "2a", 0.3896, 0.2476, 0.9713], ["P", "2a", 0.513, 0.2455, 0.8505], ["P", "2a", 0.5687, 0.4574, 0.1512], ["P", "2a", 0.6606, 0.0473, 0.3362], ["P", "2a", 0.7216, 0.2515, 0.6378], ["P", "2a", 0.8461, 0.2542, 0.5119], ["P", "2a", 0.9074, 0.4472, 0.8154], ["O", "2a", 0.3081, 0.4158, 0.9093], ["O", "2a", 0.5995, 0.2422, 0.2463], ["O", "2a", 0.9655, 0.2432, 0.8964], ["N", "2a", 0.0631, 0.1017, 0.4323], ["N", "2a", 0.0716, 0.1433, 0.1504], ["N", "2a", 0.1629, 0.3677, 0.3241], ["N", "2a", 0.1837, 0.3911, 0.0499], ["N", "2a", 0.2536, 0.0526, 0.2316], ["N", "2a", 0.2971, 0.2619, 0.5697], ["N", "2a", 0.3849, 0.1151, 0.1027], ["N", "2a", 0.4072, 0.1352, 0.8244], ["N", "2a", 0.4934, 0.3657, 0.998], ["N", "2a", 0.5082, 0.4035, 0.7223], ["N", "2a", 0.5957, 0.0833, 0.9056], ["N", "2a", 0.6512, 0.4456, 0.6079], ["N", "2a", 0.7169, 0.0612, 0.7438], ["N", "2a", 0.7359, 0.1641, 0.478], ["N", "2a", 0.831, 0.3402, 0.6707], ["N", "2a", 0.8508, 0.4488, 0.4089], ["N", "2a", 0.917, 0.0621, 0.5415], ["N", "2a", 0.9731, 0.4199, 0.2498]], "relaxed_in": "r²SCAN", "starting_structure": "a calculated one from the Alexandria database"}, "ground_state": {"method": "r²SCAN", "program": "dft", "energy_above_hull_meV_per_atom": 11, "band_gap_eV": 4.98, "magnetic_order": "none"}, "notes_on_the_results": {"notes": ["Spin–orbit coupling doesn't change the gap in r²SCAN on this structure, and so is taken not to change HSE06's.", "The remaining notes are on the crystal's structure and ground state.", "The crystal lies 11 meV per atom above another structure of this formula, one from the Materials Project in space group Pnnm."]}, "run_times": {"this_property": ["HSE06 single point with band energies (66 atoms, 9 k-points, bands at 10 k-points): 2.1 min on 32 vCPUs (Intel Xeon).", "r²SCAN+SOC single point with band energies (66 atoms, 12 k-points, with a search for the band edges over many further k-points): 11 min on 16 vCPUs (Intel Xeon).", "Together these used 4.1 vCPU-hours.", "Of these, the runs added for a study of the band edges with spin–orbit coupling (methods run: r²SCAN+SOC) used 3.0 vCPU-hours.", "A calculation may also rest on runs that weren't added for it."]}}